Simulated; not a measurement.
{"formula": "Bi(HSeO3)(SeO3)", "space_group": "Cc", "property": "point defect", "of": {"defect": "interstitial H"}, "method": {"name": "HSE06 supercell at one k-point, with the atoms held where r²SCAN+rVV10 left them after a search in PBEsol, and corrected for its size", "program": "VASP 6.6.1, with our DFT code for the band gap and the permittivities, and pydefect 0.10.1 for the correction", "known_error": "This sort of defect wasn't checked systematically, but donors' levels deeper than 0.1 eV were 0.3 eV from measured ones on average, and anion vacancies' 0.5 eV."}, "notes": ["Only a few of its possible places were calculated, so a lower one may have been missed. Only the nearest neighbours are listed, so longer bonds may be left out.", "In such a compound of Bi, HSE06's gap may be too wide as well as too narrow, and the levels' depths err with it.", "The remaining notes are on the crystal's structure and ground state.", "Without spin–orbit coupling, a wide gap in r²SCAN+rVV10 of an oxide of Bi is typically within about 10% of the measured edge of absorption.", "With spin–orbit coupling a gap in r²SCAN+rVV10 is usually too narrow, so it needn't be nearer the real one than the gap without."], "caution": "Some of these results are doubtful; see the notes after them.", "values": {"host_band_gap_eV": 4.88, "stable_charges": [1, -1], "transition_levels": [{"charges": "+1/-1", "above_valence_band_eV": 3.01, "below_conduction_band_eV": 1.87}]}, "structure": {"cell": {"a": 5.483, "b": 7.547, "c": 13.939, "beta": 89.24}, "sites": [["Bi", "4a", 0, 0.1936, 0], ["H", "4a", -0.0843, 0.1082, 0.7994], ["Se", "4a", 0.456, 0.0667, 0.1404], ["Se", "4a", 0.478, 0.3081, 0.822], ["O", "4a", 0.2599, 0.2468, 0.3576], ["O", "4a", 0.2215, 0.3257, 0.6235], ["O", "4a", 0.3267, 0.3543, 0.9256], ["O", "4a", 0.2435, 0.2313, 0.1299], ["O", "4a", 0.4093, -0.0261, 0.0276], ["O", "4a", 0.5592, 0.5278, 0.789]], "relaxed_in": "r²SCAN+rVV10", "starting_structure": "a calculated one from the Materials Project"}, "ground_state": {"method": "r²SCAN+rVV10", "program": "our DFT code", "energy_above_hull_meV_per_atom": 27, "magnetic_order": "none"}, "notes_on_the_results": {"notes": ["Charges from +1 to −1 were calculated, in a supercell of 120 atoms whose images lie 11.0 Å apart. There, at one k-point, VASP relaxed eleven defect structures with PBEsol, and then, with r²SCAN+rVV10, the best at each charge that the defect held. A relaxation stops, often at its first step in the second functional, once it is predicted to gain under 4 meV more in the first or 8 meV in the second, and that gain is counted. One that runs out of steps may have up to 50 meV left. The size correction (after Kumagai and Oba) uses a static permittivity of 8.6 to 18.9 by axis.", "VASP then ran HSE06 on four of the defect's structures and on the perfect cell, with the atoms held. Those are the states that were stable in r²SCAN or might become so, and the hybrid hasn't tested any other charge. The valence-band top is the perfect cell's highest level, moved by r²SCAN's step from its k-point to the true top, and the gap of 4.9 eV is HSE06's by our DFT code. These values leave out spin–orbit coupling, which narrows the ground state's gap by 0.75 eV.", "As the Fermi level rises through the gap, the defect's charge goes from +1 to −1. (+1/−1) lies 3.01 eV above the valence-band top and 1.87 eV below the conduction-band bottom. It takes more than one electron at once (negative U), and there the charge 0 lies 0.29 eV higher.", "Counting from the valence-band top, the study from r²SCAN+rVV10's energies, in the same gap, has (+1/−1) at 2.85 eV.", "At a charge of +1, it has 1 O at 1.04 Å, and one O atom has moved 0.8 Å towards it. At a charge of −1, it has 1 O at 1.02 Å, and one O atom has moved 1.4 Å off its site.", "At a charge of 0, HSE06 leaves a force of 0.9 eV/Å, net of any in the perfect cell, on an atom of a localised state that misses being stable by 0.29 eV, so that state might gain up to some tenths of an eV by relaxing.", "In r²SCAN+rVV10 the lowest state at a charge of −1 came from the proton's own structure, and lies 0.60 eV below the best from the other starting structures. From +1 to that state the H stays bonded to O, and one Se–O bond lengthens from 1.77 to 3.35 Å.", "The remaining notes are on the crystal's structure and ground state.", "The crystal's relaxation moved far from the starting structure."]}, "run_times": {"this_property": ["Our DFT code, r²SCAN single point (20 atoms, 30 k-points): 12 s on 4 vCPUs (Intel Xeon).", "Our DFT code, r²SCAN single point (20 atoms, 144 k-points): 11 s on 16 vCPUs (Intel Xeon).", "Our DFT code, r²SCAN single point with band energies, 2 runs (20 atoms, 30 k-points): 17 s (bands at 45 k-points) and 68 s (bands at 79 k-points) on 16 vCPUs (Intel Xeon).", "Our DFT code, r²SCAN single point with band energies, 2 runs (20 atoms): 22 s (30 k-points, bands at 15 k-points) and 26 s (72 k-points, bands at 4 k-points) on 4 vCPUs (Intel Xeon).", "Our DFT code, HSE06 single point with band energies (20 atoms, 30 k-points, bands at 4 k-points): 14 min on 16 vCPUs (Intel Xeon).", "Our DFT code, r²SCAN DFPT Γ-point phonons, permittivity and Born charges with their ground state (20 atoms, 30 k-points, 144-point k-mesh for the field's response in a reduced basis): 16 min on 16 vCPUs (Intel Xeon).", "pydefect, finite-size charge corrections, 15 runs: 2 to 3 s each on 4 vCPUs (Intel Xeon), summing to 34 s.", "Its runs, timed or not, include those on the perfect crystal, and the semilocal search for the defect's structures."]}}